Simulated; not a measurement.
{"formula": "Mg2IrIn", "space_group": "P6_3/mmc", "property": "relaxed structure and formation energy", "method": {"name": "r²SCAN", "program": "dft", "known_error": "On alloys and other crystals with few anions or none in our tests, it missed measured formation enthalpies by 0.05 eV per atom and volumes by 1.5% on average. Its competing phases and elements may have used one too. Put on one zero, their energies agreed within 0.13 meV per atom in nine of ten, but about one magnetic run in fifty ended in another state."}, "notes": ["A learned potential took the relaxation's first steps, and DFT finished it. No distortion of lower symmetry was looked for, except any that an order of spins or orbitals brings, so the crystal may be unstable against one.", "The values with spin–orbit coupling rest on a further run, with no atom moved. All the others leave it out.", "The hull is built from a list of measured and predicted phases of these elements, in the same method. Most of those were relaxed by a learned potential and then loosely by DFT, which in a few left the potential's cell as it was.", "In our tests the cohesive energies of 22 transition metals missed by 0.4 eV per atom on average, and a compound carries its elements' errors in proportion.", "The states at the Fermi level are averaged over about 0.1 eV.", "The formation energy is relative to hcp Mg, fcc Ir and tetragonal In.", "Our list of phases has no other structure of this formula, so none was compared."], "structure": {"cell": {"a": 4.625, "c": 8.282}, "sites": [["Mg", "4f", "1/3", "2/3", 0.578], ["Ir", "2c", "1/3", "2/3", 0.25], ["In", "2b", 0, 0, 0.25]], "relaxed_in": "r²SCAN", "before_relaxation": {"source": "a calculated one from the Open Quantum Materials Database", "space_group": "P6_3/mmc", "cell": {"a": 4.66, "c": 8.332}, "sites": [["Mg", "4f", "1/3", "2/3", 0.5771], ["Ir", "2c", "1/3", "2/3", 0.25], ["In", "2b", 0, 0, 0.25]]}}, "values": {"formation_energy_eV_per_atom": -0.379, "energy_above_hull_meV_per_atom": 0, "cohesive_energy_eV_per_atom": 3.61, "band_gap_eV": 0.0, "states_at_fermi_level_per_eV_per_atom": 0.45, "unenhanced_sommerfeld_coefficient_mJ_per_K2_per_mol_of_atoms": 1.06, "density_g_per_cm3": 7.7, "volume_Å3_per_atom": 19.18, "magnetic_order": "none", "formation_energy_with_spin_orbit_eV_per_atom": -0.371, "band_gap_with_spin_orbit_eV": 0.0, "states_at_fermi_level_with_spin_orbit_per_eV_per_atom": 0.41, "dimensions_of_bonding": 3, "is_polar": false, "nearest_neighbours_Å": {"Ir–In": 2.67, "Mg–Ir": 2.72}, "neighbours": {"Mg": "4 Ir (1 at 2.72 and 3 at 3.03 Å), 4 Mg (1 at 2.85 and 3 at 2.97 Å) and 3 In at 3.03 Å", "Ir": "3 In at 2.67 Å and 8 Mg (2 at 2.72 and 6 at 3.03 Å)", "In": "3 Ir at 2.67 Å and 6 Mg at 3.03 Å"}, "lowest_mixture_of_other_formulas": [{"formula": "MgIrIn", "space_group": "P4_2/mmc", "share_of_atoms": 0.536, "formation_energy_eV_per_atom": -0.412, "structure_is_by_analogy": true}, {"formula": "Mg6IrIn2", "space_group": "P-62m", "share_of_atoms": 0.321, "formation_energy_eV_per_atom": -0.241, "structure_is_by_analogy": true}, {"formula": "Mg3Ir", "space_group": "P6_3cm", "share_of_atoms": 0.143, "formation_energy_eV_per_atom": -0.35, "structure_is_from": "the Materials Project"}], "energy_above_that_mixture_meV_per_atom": -31}, "notes_on_the_results": {"notes": ["The relaxed crystal is itself among the listed phases, one from OQMD.", "No lower state came from starting with parallel or opposed spins."]}, "run_times": {"relaxation_and_ground_state": ["The learned potential PET-MAD, first guess at the structure, which DFT may not use (8 atoms): 10 s on 4 vCPUs (Intel Xeon).", "r²SCAN single point, 7 runs (8 atoms): from 9 s (75 k-points, spin-polarised) to 19 s (320 k-points, spin-polarised, light settings) on 4 vCPUs (AMD EPYC), summing to 81 s.", "r²SCAN single point, 3 runs (16 atoms, spin-polarised, light settings): from 9 s (192 k-points) to 13 s (160 k-points) on 16 vCPUs (AMD EPYC), summing to 32 s.", "r²SCAN relaxation (8 atoms, 320 k-points, 5 steps): 11 s on 4 vCPUs (AMD EPYC).", "r²SCAN relaxation (8 atoms, 726 k-points, 4 steps): 14 s on 16 vCPUs (AMD EPYC).", "r²SCAN single point with band energies (8 atoms, 405 k-points, bands at 128 k-points): 25 s on 4 vCPUs (AMD EPYC).", "r²SCAN single point with density of states (8 atoms, 196 k-points, 1,568-point k-mesh for the density of states): 13 s on 4 vCPUs (AMD EPYC).", "r²SCAN+SOC single point with density of states (8 atoms, 196 k-points, 1,568-point k-mesh for the density of states): 14 s on 16 vCPUs (AMD EPYC).", "Together these used 25 vCPU-minutes."]}}